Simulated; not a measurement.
{"formula": "Ag3ScCl6", "space_group": "R-3", "property": "electric field gradients and quadrupole couplings", "method": {"name": "r²SCAN", "program": "dft", "known_error": "In our tests on 74 crystals, 83 quadrupole couplings of various elements lay typically 10% from the measured ones, and within 25% four times in five, though small ones can be far off."}, "notes": ["The gradients are for atoms at rest. Vzz is the tensor's principal value of largest size. A coupling is the size of eQVzz/h, for the isotope's tabulated quadrupole moment Q (Stone, IAEA, INDC(NDS)-0833, 2021). A site's number counts its element's sites in the structure's order.", "The remaining notes are on the crystal's structure and ground state.", "r²SCAN puts Cu's and Ag's filled d levels too high, so such a compound's gap is typically 1 to 2 eV too narrow, and can close."], "caution": "Some of these results are doubtful; see the notes after them.", "structure": {"cell": {"a": 6.806, "c": 17.672}, "sites": [["Ag", "3a", 0, 0, 0], ["Ag", "6c", 0, 0, 0.2929], ["Sc", "3b", 0, 0, 0.5], ["Cl", "18f", 0.0212, 0.3091, 0.5821]], "relaxed_in": "r²SCAN", "starting_structure": "a calculated one, made by putting other elements into a structure from the Materials Project or the Crystallography Open Database and relaxing it with the learned potential PET-OMat"}, "values": {"sites": {"Ag1": {"Vzz_1e21_V_per_m2": 0.151, "asymmetry": 0.0}, "Ag2": {"Vzz_1e21_V_per_m2": 4.61, "asymmetry": 0.0}, "Sc": {"Vzz_1e21_V_per_m2": 0.032, "asymmetry": 0.0, "isotope": "45Sc", "quadrupole_coupling_size_MHz": 0.171, "highest_NQR_line_MHz": 0.037}, "Cl": {"Vzz_1e21_V_per_m2": 5.59, "asymmetry": 0.96, "Vzz_axis": "towards a neighbouring Sc", "isotope": "35Cl", "quadrupole_coupling_size_MHz": 11.0, "highest_NQR_line_MHz": 6.32}}}, "ground_state": {"method": "r²SCAN", "program": "dft", "energy_above_hull_meV_per_atom": 14, "magnetic_order": "none"}, "notes_on_the_results": {"notes": ["By Löwdin's projections, Cl's p orbital along the axis of Vzz holds 1.79 electrons, and the two across it 1.88 each on average. These counts move charge from anions to cations, so they compare only between sites with like neighbours, and to about 0.03 electron. In our tests an imbalance of under 0.2 electron followed the gradient poorly.", "Where the asymmetry is near 1, Vzz's sign and axis say little."]}, "run_times": {"this_property": ["r²SCAN single point with electric field gradients (10 atoms, 196 k-points): 14 s on 4 vCPUs (Intel Xeon).", "r²SCAN single point (10 atoms, 196 k-points): 34 s on 4 vCPUs (Intel Xeon).", "Together these used 3.2 vCPU-minutes."]}}